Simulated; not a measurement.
{"formula": "ReGaSi", "space_group": "P4/nmm", "property": "shifts of the vibrations at Γ with pressure", "method": {"name": "harmonic modes at Γ, from force constants by perturbation theory in r²SCAN, in cells with 1% less and more volume, with the shape and atoms relaxed", "program": "The DFT code, with our own scripts for the modes and their slopes", "known_error": "In our tests on 14 insulators without moments, half of 62 measured slopes, all under 10 cm⁻¹ per GPa, were met within 0.4, and nine in ten within 1.1."}, "notes": ["A Grüneisen parameter is −d ln ν/d ln V, and a slope is that times the frequency over the bulk modulus, both at zero pressure and 0 K.", "In our tests, two codes' Grüneisen parameters differed by up to 0.15 for lines above 170 cm⁻¹, and mostly by up to 0.4 for those from 90 to 150, and none under 90 was compared. For a line near 90 cm⁻¹ that pressure softens fast, they were −5.9 and −4.4.", "Polar modes are taken at their transverse frequencies.", "The values leave out spin–orbit coupling.", "The remaining notes are on the crystal's structure and ground state.", "In an intermetallic compound, boride, carbide or silicide of a transition metal, the gap in r²SCAN can be too wide as well as too narrow."], "structure": {"origin_choice": 2, "cell": {"a": 3.189, "c": 8.026}, "sites": [["Re", "2c", 0.25, 0.25, 0.2299], ["Ga", "2c", 0.25, 0.25, 0.5858], ["Si", "2c", 0.25, 0.25, 0.9151]], "relaxed_in": "r²SCAN", "starting_structure": "a calculated one from the Materials Cloud three-dimensional crystals database, as copied in the data set Massive Atomic Diversity"}, "values": {"highest_mode_slope_cm-1_per_GPa": 2.4, "highest_mode_gruneisen_parameter": 1.18, "least_gruneisen_parameter_of_modes_from_50_cm-1": 1.07, "modes": [{"frequency_cm-1": 132, "symmetry": "Eu", "allowed_in": "infrared", "gruneisen_parameter": 2.7, "slope_cm-1_per_GPa": 1.6, "kinetic_energy_and_motion": "Ga 75%, Re 22%"}, {"frequency_cm-1": 134, "symmetry": "Eg", "allowed_in": "Raman", "gruneisen_parameter": 1.3, "slope_cm-1_per_GPa": 0.8, "kinetic_energy_and_motion": "Re 92%"}, {"frequency_cm-1": 172, "symmetry": "A1g", "allowed_in": "Raman", "gruneisen_parameter": 2.09, "slope_cm-1_per_GPa": 1.6, "kinetic_energy_and_motion": "Re 84%"}, {"frequency_cm-1": 196, "symmetry": "A2u", "allowed_in": "infrared", "gruneisen_parameter": 2.46, "slope_cm-1_per_GPa": 2.2, "kinetic_energy_and_motion": "Ga 69%, Re 30%"}, {"frequency_cm-1": 197, "symmetry": "Eg", "allowed_in": "Raman", "gruneisen_parameter": 2.49, "slope_cm-1_per_GPa": 2.2, "kinetic_energy_and_motion": "Ga 93%"}, {"frequency_cm-1": 247, "symmetry": "A1g", "allowed_in": "Raman", "gruneisen_parameter": 1.66, "slope_cm-1_per_GPa": 1.9, "kinetic_energy_and_motion": "Ga 84%, Re 15%"}, {"frequency_cm-1": 280, "symmetry": "Eu", "allowed_in": "infrared", "gruneisen_parameter": 1.7, "slope_cm-1_per_GPa": 2.2, "kinetic_energy_and_motion": "Si 87%; stretches Re–Si"}, {"frequency_cm-1": 352, "symmetry": "Eg", "allowed_in": "Raman", "gruneisen_parameter": 1.78, "slope_cm-1_per_GPa": 2.8, "kinetic_energy_and_motion": "Si 98%; stretches Re–Si"}, {"frequency_cm-1": 444, "symmetry": "A2u", "allowed_in": "infrared", "gruneisen_parameter": 1.07, "slope_cm-1_per_GPa": 2.1, "kinetic_energy_and_motion": "Si 89%; stretches Re–Si"}, {"frequency_cm-1": 448, "symmetry": "A1g", "allowed_in": "Raman", "gruneisen_parameter": 1.18, "slope_cm-1_per_GPa": 2.4, "kinetic_energy_and_motion": "Si 97%; stretches Re–Si"}], "bulk_modulus_GPa": 221, "percent_change_of_axes_for_1_percent_of_volume": {"a": 0.33, "c": 0.34}}, "ground_state": {"method": "r²SCAN", "program": "dft", "energy_above_hull_meV_per_atom": 0, "magnetic_order": "none"}, "notes_on_the_results": {"notes": ["A separate calculation of its harmonic spectrum, by frozen waves, found no imaginary mode at its own wavevectors."]}, "run_times": {"this_property": ["r²SCAN relaxation in a fixed cell, 5 runs (6 atoms, 432 k-points): from 7 s (2 steps) to 12 s (4 steps) on 4 vCPUs (AMD EPYC), summing to 47 s.", "r²SCAN DFPT Γ-point phonons with their ground state, 3 runs (6 atoms, 256 k-points): 8 to 11 s each on 16 vCPUs, summing to 29 s.", "Together these used 11 vCPU-minutes."]}}